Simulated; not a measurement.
{"formula": "In2Te5", "space_group": "C2/m", "property": "electronic permittivity and Born charges", "method": {"name": "HSE06 perturbation theory, with the ions held, on the structure from r²SCAN+rVV10", "program": "our DFT code", "known_error": "In our tests of HSE06 on 19 crystals without moments, the electronic permittivity was typically 2% from the measured one, and at worst 35% too low."}, "notes": ["The indices and the reflectance, at normal incidence, hold well below the gap and above the vibrations, and the polarisability is by Clausius and Mossotti's relation. A single permittivity is a mean over directions, and the single index and the reflectance follow from the mean electronic permittivity. The principal indices are listed lowest first, and the birefringence is their spread.", "Tensors have x along a and y in the plane of a and b, and a Born tensor is that of the atom at its site's listed position, with a row for each direction of the field. An element's sites are numbered in the structure's order.", "The structure's stability wasn't tested in HSE06.", "The values leave out spin–orbit coupling.", "The remaining notes are on the crystal's structure and ground state.", "Without spin–orbit coupling, a narrow gap in r²SCAN+rVV10 of a compound of Sb, Te, Hg or Tl can be too wide as well as too narrow."], "caution": "Some of these results are doubtful; see the notes after them.", "structure": {"cell": {"a": 13.619, "b": 4.325, "c": 9.984, "beta": 124.38}, "sites": [["In", "4i", 0.3837, 0, 0.6017], ["Te", "2a", 0, 0, 0], ["Te", "4i", 0.1795, 0, 0.6185], ["Te", "4i", 0.3996, 0, 0.1051]], "relaxed_in": "r²SCAN+rVV10", "starting_structure": "a calculated one from the Alexandria database"}, "values": {"electronic_permittivity": 11.7, "refractive_index": 3.43, "principal_refractive_indices": [2.901, 3.27, 4.014], "birefringence": 1.113, "reflectance_below_the_gap": 0.3, "electronic_polarisability_Å3_per_formula_unit": 45.3, "electronic_permittivity_tensor": [[9.5, 0, -1.14], [0, 16.1, 0], [-1.14, 0, 9.6]], "born_charges_e": [{"site": "In", "mean": 2.63, "tensor": [[1.71, 0, -0.14], [0, 3.15, 0], [0.97, 0, 3.03]]}, {"site": "Te1", "mean": 3.65, "tensor": [[1.95, 0, -1.4], [0, 9.36, 0], [-2.46, 0, -0.35]]}, {"site": "Te2", "mean": -1.9, "tensor": [[-1.51, 0, 0.15], [0, -2.73, 0], [-0.38, 0, -1.45]]}, {"site": "Te3", "mean": -2.56, "tensor": [[-1.18, 0, 0.69], [0, -5.1, 0], [0.63, 0, -1.41]]}]}, "ground_state": {"method": "r²SCAN+rVV10", "program": "our DFT code", "energy_above_hull_meV_per_atom": 0, "magnetic_order": "none"}, "repeats": [{"of": "the electrons' response", "report": ["Electronic permittivity: no result. By our estimate, VASP's finite fields in HSE06 would take longer for this cell and gap than we allow."]}], "notes_on_the_results": {"notes": ["Light that passes straight through the layers has indices of 3.026 and 4.014, which differ by 0.988.", "Where the gap without exact exchange is narrow or closed, as it is here, HSE06's electronic permittivity can be far off."]}, "run_times": {"this_property": ["Our DFT code, HSE06 single point (7 atoms, 36 k-points): 18 s on 16 vCPUs (AMD EPYC).", "Our DFT code, HSE06 DFPT permittivity and Born charges with their ground state (7 atoms, 36 k-points, 1,280-point k-mesh for the field's response in a reduced basis, 18-point k-mesh for the exact exchange in that response): 58 min on 32 vCPUs (Intel Xeon).", "Together these used 31 vCPU-hours."]}}